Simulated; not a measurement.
{"formula": "Cs2NaBiCl6", "space_group": "Fm-3m", "property": "phonon spectrum", "method": {"name": "harmonic phonons by finite displacements in r²SCAN+rVV10", "program": "Our DFT code for the forces and phonopy 4.13 for the interpolation, with our own scripts for the force constants and sums", "known_error": "In our tests of r²SCAN, 11 of 136 crystals with a measured structure had an imaginary mode, and in 7 crystals whose lowest mode was at 20i to 73i cm⁻¹, VASP's lay within 9 cm⁻¹ of it."}, "notes": ["The force constants are from frozen waves at 6 distinct wavevectors, on a superlattice that is at least 21 Å across.", "The LO–TO splitting is from Born charges and ε∞ found by perturbation theory in our DFT code with r²SCAN.", "The zone's boundary is listed only where a wave doubles the cell.", "The dispersion's lines are in the reciprocal axes of the conventional cell, and run from Γ up to the wave that doubles the primitive cell. A point with * is interpolated, which is least sure for the lowest branches, and can make a real mode imaginary. At ζ = 0 the longitudinal modes have their shift for that direction.", "A negative frequency is an imaginary one.", "The vibrations are calculated without spin–orbit coupling, which can shift them with such heavy atoms.", "The remaining notes are on the crystal's structure and ground state.", "Without spin–orbit coupling, the gap in r²SCAN+rVV10 of a compound of Pb, Bi or Po can be far wider than the real one, as it is in PbTe and Bi₂Te₃.", "With spin–orbit coupling a gap in r²SCAN+rVV10 is usually too narrow, so it needn't be nearer the real one than the gap without."], "caution": "Some of these results are doubtful; see the notes after them.", "structure": {"cell": {"a": 10.767}, "sites": [["Cs", "8c", 0.25, 0.25, 0.25], ["Na", "4a", 0, 0, 0], ["Bi", "4b", 0.5, 0.5, 0.5], ["Cl", "24e", 0.2502, 0, 0]], "relaxed_in": "r²SCAN+rVV10", "starting_structure": "a measured one from the Crystallography Open Database"}, "values": {"has_imaginary_modes": true, "most_imaginary_frequency_cm-1": -18, "most_imaginary_at": "Γ", "highest_frequency_cm-1": 297, "optical_frequencies_at_gamma_cm-1": [-18, -18, -18, 42, 42, 42, 48, 48, 48, 68, 68, 68, 84, 84, 84, 108, 108, 108, 180, 180, 180, 221, 221, 221, 235, 235, 288], "frequencies_at_zone_boundary_cm-1": {"X": [-13, 37, 37, 37, 37, 38, 45, 45, 52, 56, 64, 64, 71, 71, 73, 83, 83, 88, 89, 89, 116, 180, 180, 185, 222, 222, 224, 236, 264, 281], "L": [33, 33, 37, 37, 40, 40, 47, 47, 47, 50, 50, 55, 67, 79, 79, 92, 92, 98, 98, 108, 110, 166, 166, 172, 192, 192, 257, 257, 266, 297]}, "dispersion_cm-1": {"(ζ, 0, 0)": {"ζ = 0": [-18, -18, -18, 0, 0, 0, 43, 43, 43, 48, 48, 54, 68, 68, 68, 84, 84, 104, 108, 108, 108, 180, 180, 180, 221, 221, 235, 235, 275, 288], "ζ = 1/2": [-16, 23, 23, 34, 34, 40, 41, 42, 42, 48, 48, 67, 71, 71, 71, 84, 84, 101, 101, 101, 112, 168, 180, 180, 221, 221, 228, 236, 270, 290], "ζ = 1": [-13, 37, 37, 37, 37, 38, 45, 45, 52, 56, 64, 64, 71, 71, 73, 83, 83, 88, 89, 89, 116, 180, 180, 185, 222, 222, 224, 236, 264, 281]}, "(ζ, ζ, 0)": {"ζ = 0": [-18, -18, -18, 0, 0, 0, 43, 43, 43, 48, 48, 54, 68, 68, 68, 84, 84, 104, 108, 108, 108, 180, 180, 180, 221, 221, 235, 235, 275, 288], "ζ = 1/2": [31, 33, 33, 33, 41, 42, 42, 43, 45, 48, 51, 64, 66, 72, 80, 84, 89, 98, 101, 106, 108, 166, 170, 181, 192, 222, 231, 257, 267, 293], "ζ = 1": [-13, 37, 37, 37, 37, 38, 45, 45, 52, 56, 64, 64, 71, 71, 73, 83, 83, 88, 89, 89, 116, 180, 180, 185, 222, 222, 224, 236, 264, 281]}, "(ζ, ζ, ζ)": {"ζ = 0": [-18, -18, -18, 0, 0, 0, 43, 43, 43, 48, 48, 54, 68, 68, 68, 84, 84, 104, 108, 108, 108, 180, 180, 180, 221, 221, 235, 235, 275, 288], "ζ = 1/4*": [20, 21, 21, 25, 25, 36, 41, 42, 42, 52, 52, 58, 64, 73, 73, 86, 86, 105, 105, 105, 110, 173, 173, 176, 207, 207, 247, 247, 268, 293], "ζ = 1/2": [33, 33, 37, 37, 40, 40, 47, 47, 47, 50, 50, 55, 67, 79, 79, 92, 92, 98, 98, 108, 110, 166, 166, 172, 192, 192, 257, 257, 266, 297]}}, "density_of_states": {"bin_width_cm-1": 20, "percent_of_modes": [2, 13, 22, 12, 12, 8, 0, 0, 9, 3, 4, 4, 4, 3, 3], "percent_imaginary": 0.6}, "mean_frequency_cm-1": null, "zero_point_energy_meV_per_atom": null, "vibrational_entropy_J_per_K_mol_atoms": null, "isochoric_heat_capacity_J_per_K_mol_atoms": null}, "measured": ["Measured on Cs2NaBiCl6 (Fm-3m): highest zone-centre phonon 286 cm⁻¹ (film, Raman)."], "ground_state": {"method": "r²SCAN+rVV10", "program": "our DFT code", "energy_above_hull_meV_per_atom": 0, "magnetic_order": "none"}, "notes_on_the_results": {"notes": ["There are imaginary modes at 3 of the 6 wavevectors that were calculated. The lowest calculated mode is 18i cm⁻¹ at Γ. It has 100% of its kinetic energy on Cl. Cl moves furthest. So the crystal would probably distort at 0 K, unless zero-point motion prevents it. Heat can make such a structure stable, which harmonic phonons can't show.", "The optical frequencies at Γ are without the shift of the longitudinal modes, which takes none above the highest.", "The sums over the modes don't count as values, since they need every mode to be real. With every imaginary mode, which is 0.6% of all, taken as a real one of the same size, the sums over the zone give a mean frequency of 109 cm⁻¹, a zero-point energy of 20.3 meV per atom, and at 298 K an entropy of 48.1 and a heat capacity of 24.1 J/(K·mol of atoms). The lowest gap in the spectrum runs from 116 to 165 cm⁻¹."]}, "run_times": {"this_property": ["Our DFT code, r²SCAN+rVV10 single point, 5 runs (10 atoms, 4×4×4 k-mesh): 10 to 31 s each on 4 vCPUs (AMD EPYC), summing to 2.0 min.", "Our DFT code, r²SCAN+rVV10 single point, 20 runs: from 12 s (20 atoms, 32 k-points) to 49 s (40 atoms, 16 k-points) on 16 vCPUs (AMD EPYC), summing to 9.4 min.", "Our DFT code, r²SCAN DFPT permittivity and Born charges with their ground state (10 atoms, 3×3×3 k-mesh, further k-points of its own for the field's response): 26 s on 4 vCPUs (AMD EPYC).", "phonopy, phonon spectrum and thermal properties from given force constants (10 atoms): 2 s on 4 vCPUs (Intel Xeon).", "phonopy, phonon density of states from given force constants (10 atoms): 2 s on 4 vCPUs (Intel Xeon).", "phonopy, phonon dispersion from given force constants (10 atoms): 1 s on 4 vCPUs (Intel Xeon).", "Together these used 2.7 vCPU-hours."]}}